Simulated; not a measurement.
{"formula": "Li2Ag2HgF6", "space_group": "C2/m", "property": "refractive index and optical absorption", "method": {"name": "r²SCAN by independent particles, moved to HSE06's gap, without excitons, local fields, phonons or spin–orbit coupling", "program": "dft", "known_error": "In our tests on 54 crystals with direct gaps over 1.2 eV, it missed the refractive index measured below the gap by 3% on average, while Abbe numbers were about a quarter too high, and absorption near the edge was often only half the measured."}, "notes": ["The onsets share the error of HSE06's gap. In our tests on 80 compounds of Cu or Ag, HSE06 missed the measured gap by 0.35 eV on average, and was usually too narrow.", "The remaining notes are on the crystal's structure and ground state.", "r²SCAN puts Cu's and Ag's filled d levels too high, so such a compound's gap is typically 1 to 2 eV too narrow, and can close."], "caution": "Some of these results are doubtful; see the notes after them.", "structure": {"cell": {"a": 5.417, "b": 9.38, "c": 6.03, "beta": 109.15}, "sites": [["Li", "4g", 0, 0.3355, 0], ["Ag", "4h", 0, 0.1607, 0.5], ["Hg", "2a", 0, 0, 0], ["F", "4i", 0.2968, 0, 0.7989], ["F", "8j", 0.2424, 0.1894, 0.1975]], "relaxed_in": "r²SCAN", "starting_structure": "a calculated one from the Alexandria database"}, "values": {"refractive_index_at_long_wavelengths": 1.71, "electronic_permittivity": 2.91, "refractive_index_at_589_nm": 1.75, "refractive_index_at_589_nm_by_polarisation": {"at 30° from a": 1.7, "at 49° from c": 1.76, "along b": 1.78}, "birefringence_at_long_wavelengths": 0.068, "birefringence_at_589_nm": 0.088, "abbe_number": null, "onset_of_direct_absorption_at_1_per_μm_eV": 3.21, "onset_above_band_gap_eV": 0.69, "onset_of_direct_absorption_at_10_per_μm_eV": 4.42, "direct_absorption_at_589_nm_per_μm": 0, "efficiency_of_an_ideal_solar_cell_0.5_μm_thick_by_direct_absorption_percent": 4.0}, "ground_state": {"method": "r²SCAN", "program": "dft", "energy_above_hull_meV_per_atom": 68, "magnetic_order": "none"}, "notes_on_the_results": {"notes": ["Every transition is moved up by 1.37 eV, which makes the least direct gap 2.59 eV, as in HSE06. The band gap in HSE06 is 2.52 eV, and without phonons nothing is absorbed between the two.", "The transition across r²SCAN's least direct gap, at Γ, is forbidden or nearly so: its Kane energy 2|p|²/m is under 0.01 eV. The first transition at that point whose mean Kane energy is 1 eV or more lies 2.49 eV higher.", "Direct absorption that is under 1 per μm, but can still matter in a thick piece, begins at the least direct gap of 2.59 eV.", "Some polarisation reaches 1 per μm at 2.87 eV, and at 3.59 eV all of them do, a spread of 0.73 eV. The first polarisation lies at 51° from a and the last at 30° from a, 81° apart.", "Up to 10 eV, the mean ε₂, smoothed by 0.1 eV, has peaks of 1.5 at 4.8 eV, 1.7 at 7.9 eV and 1.8 at 9.1 eV.", "The mean index rises by 0.0393 from 656 to 486 nm, for an Abbe number of 19.1, which doesn't count, since the crystal absorbs at or near those wavelengths.", "Sunlight (AM1.5G) offers 6.0 mA/cm² above the band gap of 2.52 eV, of which a film 500 nm thick on a mirror, with no reflection at its front, absorbs 2.0 by direct transitions. With only the radiative loss of a perfect absorber with that gap, a film's efficiency would be 4.0%. That is as uncertain as the absorption near the edge.", "The shift exceeds the gap that it corrects, so the strength of the absorption near the edge is uncertain. If p, d or f levels of Hg form a band edge, spin–orbit coupling mixes them, which can brighten a weak or forbidden transition, though not one that parity forbids, and can shrink the spread between polarisations.", "Spin–orbit coupling, which is left out, narrows the least direct gap by 0.06 eV, and may move the onsets by as much."]}, "run_times": {"this_property": ["HSE06 single point with band energies (11 atoms, 100 k-points, bands at 5 k-points): 30 s on 16 vCPUs (Intel Xeon).", "r²SCAN single point with independent-particle optics (11 atoms, 5×5×5 k-mesh, 86 bands, k·p interpolation between the k-points): 1.8 min on 4 vCPUs (Intel Xeon).", "r²SCAN single point with independent-particle optics (11 atoms, 5×5×5 k-mesh, 1 k-point for the optics, 15 empty bands): 31 s on 4 vCPUs (Intel Xeon).", "Together these used 17 vCPU-minutes."]}}